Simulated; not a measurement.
{"formula": "BaAuIn2", "space_group": "Cmcm", "property": "Mössbauer parameters", "of": {"nucleus": "197Au"}, "method": {"name": "r²SCAN", "program": "dft", "known_error": "Those of linear gold(I) were 11 to 38% too small, and those of square-planar gold(III) up to 1.9 mm/s off, most of all where the measured one is near zero."}, "notes": ["Spin–orbit coupling is left out, which can move the gradients at and beside Au and In. In our tests it moved some heavy elements' by next to nothing, and Bi's in Bi₂Se₃ by over half.", "The line was fitted to shifts from −1.47 to +2.45 mm/s, so one outside that range may be further off."], "values": {"sites": {"Au": {"isomer_shift_mm_per_s": null, "quadrupole_splitting_mm_per_s": 1.08, "Vzz_1e21_V_per_m2": 9.47, "asymmetry": 0.67, "Vzz_axis": "along b"}}}, "structure": {"cell": {"a": 4.576, "b": 12.557, "c": 7.996}, "sites": [["Ba", "4c", 0, 0.0513, 0.25], ["Au", "4c", 0, 0.7738, 0.25], ["In", "8f", 0, 0.339, 0.0572]], "relaxed_in": "r²SCAN", "starting_structure": "a calculated one from the Alexandria database"}, "ground_state": {"method": "r²SCAN", "program": "dft", "energy_above_hull_meV_per_atom": 28, "magnetic_order": "none"}, "notes_on_the_results": {"notes": ["The parameters are for atoms at rest. Velocities are for the γ ray of 77.3 keV. The splitting has the sign of eQVzz, for the ground level's tabulated quadrupole moment Q of +547 mb (Stone, IAEA, INDC(NDS)-0833, 2021).", "At Au the isomer shift comes out as +3.70 mm/s.", "By Löwdin's projections in the DFT code, Au's d orbitals hold 9.62 electrons, and dxy + dx²−y² − (dxz + dyz)/2 − dz² is −0.04, with z along the axis of Vzz. These counts move charge from anions to cations, so they compare only between sites with like neighbours, and to about 0.03 electron. A positive imbalance makes Vzz more positive, but uneven p orbitals, which aren't counted, often outweigh it.", "The isomer shift is against a source in Pt, from the density at the nucleus by a straight line that is fitted to the measured shifts of 12 sites. It misses those by nearly a fifth of their range, so the shift isn't given as a value."]}, "run_times": {"this_property": ["r²SCAN single point with electric field gradients (8 atoms, 1,764 k-points): 76 s on 4 vCPUs (Intel Xeon).", "r²SCAN single point with electric field gradients on a coarser k-mesh as a check (8 atoms, 864 k-points): 31 s on 4 vCPUs (Intel Xeon).", "r²SCAN single point (8 atoms, 384 k-points): 31 s on 4 vCPUs (AMD EPYC).", "Together these used 9.2 vCPU-minutes."]}}